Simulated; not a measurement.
{"molecule": "COS", "what": "The cross section and rate for the ionisation of carbonyl sulfide by electrons, with its polarisability, in the gas", "formula": "COS", "about": "Each species is calculated as one molecule in vacuum, in its lowest form found. Molecules are chosen to fill series, and some have never been made.", "series": ["The ions of CO2 and its sulfur analogues, in the gas", "The ions of MOS, in the gas"], "method": {"structure": "The lowest form found of the neutral, a singlet, from starts that the learned potential OrbMol-v2 proposed. It was relaxed in ωB97X-D3(BJ), in PySCF.", "cross_section": "The binary-encounter-Bethe (BEB) model of Kim and Rudd (Phys. Rev. A 50, 3954), a formula with no fitted constant, on the binding and kinetic energies of Hartree–Fock orbitals from PySCF 2.15.1. Those are in def2-TZVP. The level with the largest share (96%) of the orbital that ωB97X-D3(BJ)'s ion lacks is moved to ωB97M-V's vertical ionisation energy, as is any that lies above that, and the others keep Hartree–Fock's energies, which are often too deep. The rates depend strongly on those levels, so they're rougher than the peak. It's the total over all the ions that a collision gives, but leaves out excitation followed by autoionisation. Orbitals of like energies are listed together. Atoms beyond Ne have that basis uncontracted, and SBKJC core potentials, after Huo and Kim (Chem. Phys. Lett. 319, 576). Ionisation from those cores is left out.", "on_G₀W₀'s_levels": "The same sum, on ωB97X-D3(BJ)'s orbitals in that basis, with their binding energies from PySCF's G₀W₀ (density-fitted, by analytic continuation), and with no level moved. Each estimates a band of the photoelectron spectrum, without spin–orbit coupling, though beyond about 20 eV a real band often breaks up into satellites. Levels that DFT puts deeper than 40 eV only keep DFT's energies, and are marked so. A level's make-up is Löwdin's, in the free atoms' orbitals.", "dipole_and_polarisability": "ωB97M-V without its VV10 term, in PySCF, with all electrons in x2c-TZVPPall and diffuse functions. The polarisability is the electronic part alone, from the dipole in small static fields."}, "checks_against_measurements": ["On 13 measured peak cross sections of main-group molecules (etchants, CO2 and halides of Si, Ga, Ge and Sn), BEB on Hartree–Fock's levels is off by a mean of 1.54 Å² (20.6%), and it misses the limits that were set beforehand (20% in values, 50% in their differences, and 85% of those with the right sign). Its mean signed error is -9.8%, and its largest is 3.71 Å². Its differences between related molecules are 38% off, and 10 of the 11 that are clearly not zero have the right sign. On those 13, BEB on G₀W₀'s levels is off by 22.7%, and misses the limits too. On 7 more (alcohols, oxides of nitrogen and C2H2), which are too few to judge, the two are off by 12.5% and 20.6%, or 16.1% and 19.5% with a rough value for SiMe4.", "The rates, and the cross sections away from the peak, aren't checked.", "On 240 measured photoelectron bands up to 20 eV, of 50 small closed-shell molecules with no metal (matched in order), G₀W₀ is off by a mean of 0.24 eV (1.6%) and at most 1.0 eV, which passes the limit of 3% that was set beforehand. On 58 measured first bands of closed shells, many with heavy atoms, G₀W₀ is off by a mean of 0.15 eV (1.3%) and at most 0.5 eV, which passes the limit of 3% that was set beforehand. Radicals' aren't checked.", "On 16 measured polarisabilities (of hydrides, halides, three metallocenes and OsO4), ωB97M-V is off by a mean of 0.31 Å³ (3.6%), which passes the limit of 6% that was set beforehand, as do its trends. It had no case like this one, so this counts as unchecked."], "vertical_ionisation_energy_eV": {"ωB97M-V": 11.21, "PBE0-D3(BJ)": 11.25, "r²SCAN-D4": 11.24, "B2GP-PLYP-D3(BJ)": 11.29, "CCSD(T)": 11.26}, "Hartree–Fock_orbitals_[binding_eV,kinetic_eV,electrons]": [[11.4, 26.9, 4, "moved to the ionisation energy"], [17.3, 30.1, 2], [18.0, 49.1, 4], [21.2, 68.4, 2], [29.7, 26.0, 2], [41.1, 76.4, 2], [311.1, 436.1, 2], [562.1, 794.5, 2]], "BEB_cross_section_Å²": {"12 eV": 0.173, "15 eV": 0.842, "20 eV": 1.91, "30 eV": 3.74, "50 eV": 5.33, "70 eV": 5.73, "100 eV": 5.65, "200 eV": 4.56, "500 eV": 2.72, "1000 eV": 1.66}, "its_peak": {"eV": 78, "Å²": 5.76}, "BEB_rate_coefficient_for_Maxwellian_electrons_m³_per_s": {"kT = 2 eV": {"value": 1.2e-16, "with_the_methods'_highest_and_lowest_ionisation_energies": [1.1e-16, 1.2e-16]}, "kT = 3 eV": {"value": 1e-15, "with_the_methods'_highest_and_lowest_ionisation_energies": [9.9e-16, 1e-15]}, "kT = 5 eV": {"value": 7e-15, "with_the_methods'_highest_and_lowest_ionisation_energies": [6.9e-15, 7e-15]}, "kT = 10 eV": {"value": 3.8e-14, "with_the_methods'_highest_and_lowest_ionisation_energies": [3.7e-14, 3.8e-14]}}, "on_G₀W₀'s_levels": {"G₀W₀_levels_[binding_eV,kinetic_eV,electrons,make-up]": [[11.3, 29.9, 4, "72% S 3p, 21% O 2p"], [16.2, 33.9, 2, "43% S 3p, 29% S 3s"], [16.4, 48.3, 4, "55% O 2p, 36% C 2p"], [18.6, 66.7, 2, "58% O 2p, 21% O 2s"], [25.3, 25.6, 2, "45% S 3s, 27% C 2p"], [35.0, 77.6, 2, "56% O 2s"], [284.1, 435.4, 2, "99% C 1s", "DFT's"], [525.3, 793.7, 2, "100% O 1s", "DFT's"]], "BEB_cross_section_Å²": {"12 eV": 0.147, "15 eV": 0.772, "20 eV": 2.01, "30 eV": 4.02, "50 eV": 5.75, "70 eV": 6.18, "100 eV": 6.09, "200 eV": 4.92, "500 eV": 2.93, "1000 eV": 1.79}, "its_peak": {"eV": 78, "Å²": 6.21}, "BEB_rate_coefficient_for_Maxwellian_electrons_m³_per_s": {"kT = 2 eV": 1.1e-16, "kT = 3 eV": 1e-15, "kT = 5 eV": 7.2e-15, "kT = 10 eV": 4e-14}, "agreement": "Its first level, at 11.28 eV, is 1% above ωB97M-V's vertical ionisation energy. Its peak is 8% above that on Hartree–Fock's levels, and its rate at kT = 3 eV is 2% below theirs."}, "in_ωB97M-V": {"dipole_moment_D": 0.74, "mean_polarisability_Å³": 5.12}, "atoms_in_ωB97X-D3(BJ)_Å": "C 0.000 0.000 0.000; O 1.077 -0.100 0.396; S -1.459 0.135 -0.536", "run_times": ["ωB97X-D3(BJ) relaxations of a neutral species, with its vibrations, and its single points in four functionals and with spin–orbit coupling, and its ions at that structure, its Hartree–Fock orbitals and its dipole in small fields, in PySCF (3 atoms): 63 s on 4 vCPUs (AMD EPYC).", "ωB97X-D3(BJ) single points of a neutral and its cation, with the neutral's Hartree–Fock orbitals and G0W0 levels, in PySCF (3 atoms): 15 s on 4 vCPUs (AMD EPYC)."]}